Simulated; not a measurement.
{"material": "amorphous Zr₄₅Hf₃₆Mg₁₉ oxide", "family": "amorphous high-κ oxides", "design": {"base": "Zr", "second": "Hf", "second_percent": 36, "third": "Mg", "third_percent": 19, "fourth": null, "fourth_percent": 0, "nitrogen": 0}, "nominal_atomic_percent": {"Hf": 12.81, "Mg": 6.76, "O": 64.41, "Zr": 16.01}, "method": "One cell of this glass, which learned potentials quenched from the melt and DFT then relaxed. One cell's values scatter about the glass's. Springs kept the hot anions from pairing. So fast a quench leaves more disorder than a real glass has, and the composition may really crystallise or unmix. VASP then calculated the cells in r²SCAN+rVV10 at one k-point, without spin. A cell counts as relaxed if no force is over 0.15 eV/Å. A learned potential proposes how the ions follow a strain or a field, and directions in which it slides are pinned. That can leave one cell's modulus a fifth too high. The moduli are Voigt's averages, an upper bound. Neighbours are counted within 1.32 times the cation's usual distance to its three nearest anions, and their means are over the cations. The mean bond length averages each kind of bond's median. The formation energy is from the elements' crystals and molecules, whose runs had their own cutoff and k-meshes, with no correction. The electrons' responses are plain r²SCAN's. The spectrum is of independent electrons on a finer mesh, with the empty bands raised by HSE06's shift. Tauc's line is fitted where α is 30,000 to 200,000 per cm, and no gap is given where it ends well below the cells' lowest transitions. The index is at 633 nm, from ε∞ in a finite field, with that spectrum's dispersion.", "check_against_measurements": {"summary": "Against measurements on dense films and bulk glasses of oxides and oxynitrides, this method's mean error, and its root-mean-square error in a change, were: density 1% low and 5% (45 cases); Young's modulus 18% low and 21% (29 cases); index 1% high and 3% (34 cases); dielectric constant κ 3% low and 37% (76 cases); Tauc gap 13% low and 23% (31 cases, and 1 with no value). Over amorphous materials of all sorts, they were 1% high and 2% for 50 bond lengths, and 1% high and 13% for 53 coordination numbers. No formation energy or thermal conductivity was compared.", "properties": {"density": {"bar": "met", "least_change_taken_as_resolved": "12%"}, "Young's modulus": {"bar": "missed, with an error in a change of 21% (23% among films), against a bar of 11% and 64% for predicting no change", "least_change_taken_as_resolved": "26%"}, "refractive index": {"bar": "missed, with an error in a change of 4.1% among films, against a bar of 3.5% and 19% for predicting no change", "least_change_taken_as_resolved": "7%"}, "dielectric constant κ": {"bar": "missed, with an error in a change of 37% (45% among films), against a bar of 15% and 90% for predicting no change", "least_change_taken_as_resolved": "57%"}, "Tauc gap": {"bar": "missed, with an error in a change of 23%, against a bar of 9% and 39% for predicting no change", "least_change_taken_as_resolved": "26%"}, "mean bond length": {"bar": "missed, with an error in a change of 2.7% among films, against a bar of 2% and 22% for predicting no change", "least_change_taken_as_resolved": "4%"}, "mean coordination number": {"bar": "missed, with an error in a change of 13% (15% among films), against a bar of 10% and 69% for predicting no change", "least_change_taken_as_resolved": "17%"}}}, "known_limit": "In the comparison with measurements, five of nine films with much La or Zr had a calculated κ of 1.6 to 1.8 times the measured one, though two of LaLuO₃ had a third too little. So a rise in κ that comes from adding either may not be real.", "atoms_in_the_cell": {"Hf": 13, "Mg": 7, "O": 65, "Zr": 16}, "density_g_per_cm3": 6.94, "youngs_modulus_gpa": 169.002, "mean_coordination": 6.25, "mean_bond_length_angstrom": 2.115, "formation_energy_ev_per_atom": -3.604, "static_dielectric_constant": 21.55, "refractive_index": 2.113, "tauc_gap_ev": 5.234, "bulk_modulus_gpa": 145.896, "shear_modulus_gpa": 64.656, "electronic_dielectric_constant": 4.327, "hse06_gap_between_levels_at_gamma_ev": 5.3, "failures": [], "structure_from_the_learned_potential": {"cubic_cell_side_angstrom": 10.63, "positions_angstrom": {"Hf": [[6.436, 1.517, 4.249], [1.608, 3.326, 2.244], [0.449, 8.932, 7.829], [3.268, 3.648, 9.657], [4.199, 2.586, 6.453], [0.738, 1.294, 10.185], [9.159, 3.564, 4.423], [8.345, 6.232, 9.022], [2.849, 6.071, 7.568], [3.42, 0.644, 1.534], [10.453, 3.985, 8.095], [4.591, 5.199, 4.198], [6.822, 4.326, 6.696]], "Mg": [[7.469, 6.376, 2.467], [4.505, 8.523, 3.469], [10.471, 6.38, 2.803], [3.148, 5.955, 1.589], [6.215, 9.266, 1.365], [1.313, 4.328, 5.372], [5.638, 6.217, 10.053]], "O": [[8.082, 2.31, 3.189], [3.792, 4.198, 7.778], [5.421, 8.761, 5.326], [2.212, 5.327, 9.54], [0.996, 5.322, 7.194], [7.243, 0.419, 8.249], [8.332, 5.137, 5.406], [1.226, 5.225, 1.554], [5.628, 5.933, 5.867], [1.889, 7.734, 8.688], [3.131, 7.828, 6.419], [4.424, 4.895, 0.352], [1.195, 0.062, 8.622], [2.066, 1.194, 3.04], [6.744, 0.183, 0.05], [7.773, 2.597, 5.692], [2.451, 2.389, 0.535], [8.34, 9.237, 1.072], [4.416, 9.784, 2.088], [0.408, 3.394, 3.761], [5.939, 2.689, 7.598], [3.745, 1.074, 7.689], [3.342, 4.145, 2.887], [3.98, 10.588, 10.225], [5.439, 3.459, 5.035], [2.881, 9.329, 4.343], [9.732, 7.05, 7.794], [6.548, 5.778, 8.193], [7.308, 8.024, 8.948], [7.589, 2.851, 0.73], [5.119, 1.924, 2.387], [6.332, 7.916, 2.921], [8.482, 4.388, 8.003], [6.944, 10.573, 2.933], [4.74, 0.913, 5.249], [8.828, 7.548, 3.839], [0.395, 8.31, 5.838], [4.404, 6.945, 8.626], [10.341, 3.357, 6.18], [7.715, 7.898, 6.179], [10.148, 7.174, 1.143], [10.325, 8.599, 9.81], [10.495, 2.764, 0.926], [0.451, 6.023, 4.574], [5.243, 7.933, 0.245], [10.31, 0.776, 5.564], [7.453, 0.096, 5.358], [9.927, 0.084, 2.726], [1.504, 2.796, 8.784], [6.03, 4.976, 2.719], [9.933, 1.91, 8.243], [4.972, 2.549, 10.171], [0.8, 8.568, 3.125], [9.585, 0.443, 0.004], [2.291, 2.657, 5.88], [3.582, 6.824, 3.333], [2.939, 5.475, 5.466], [1.503, 10.484, 0.781], [10.025, 5.144, 9.87], [4.906, 9.385, 7.964], [1.837, 10.409, 6.2], [7.532, 5.679, 0.272], [9.325, 9.881, 7.714], [8.989, 4.958, 2.696], [2.46, 7.583, 0.603]], "Zr": [[10.423, 9.214, 1.325], [9.076, 4.204, 0.864], [5.692, 3.494, 1.331], [8.596, 0.981, 6.82], [3.847, 9.942, 6.225], [5.442, 0.914, 9.04], [2.057, 7.421, 4.717], [0.889, 6.719, 10.321], [0.986, 10.431, 4.108], [3.717, 8.564, 9.877], [7.346, 8.886, 4.367], [8.263, 0.855, 1.625], [9.493, 6.878, 5.725], [1.099, 1.471, 6.991], [5.901, 7.644, 7.17], [8.263, 9.723, 9.544]]}}, "structure_relaxed_by_dft": {"cubic_cell_side_angstrom": 10.609, "positions_angstrom": {"Hf": [[6.425, 1.514, 4.239], [1.605, 3.311, 2.249], [0.476, 8.929, 7.785], [3.274, 3.645, 9.633], [4.195, 2.573, 6.432], [0.745, 1.293, 10.176], [9.136, 3.557, 4.421], [8.328, 6.22, 9.021], [2.852, 6.055, 7.541], [3.428, 0.661, 1.53], [10.431, 3.966, 8.09], [4.588, 5.193, 4.183], [6.803, 4.321, 6.695]], "Mg": [[7.457, 6.369, 2.434], [4.496, 8.515, 3.462], [10.432, 6.402, 2.801], [3.126, 5.948, 1.58], [6.207, 9.248, 1.357], [1.3, 4.314, 5.37], [5.62, 6.218, 10.039]], "O": [[8.072, 2.305, 3.187], [3.8, 4.184, 7.755], [5.409, 8.754, 5.314], [2.211, 5.315, 9.522], [0.992, 5.308, 7.178], [7.238, 0.406, 8.21], [8.298, 5.127, 5.407], [1.207, 5.209, 1.549], [5.603, 5.926, 5.865], [1.897, 7.719, 8.66], [3.112, 7.811, 6.399], [4.414, 4.892, 0.347], [1.206, 0.057, 8.631], [2.064, 1.198, 3.033], [6.732, 0.192, 0.034], [7.742, 2.597, 5.69], [2.439, 2.391, 0.529], [8.32, 9.222, 1.064], [4.412, 9.774, 2.082], [0.406, 3.381, 3.763], [5.918, 2.661, 7.599], [3.699, 1.072, 7.663], [3.342, 4.139, 2.874], [3.957, 10.575, 10.199], [5.429, 3.454, 5.025], [2.866, 9.323, 4.332], [9.723, 7.035, 7.79], [6.537, 5.778, 8.18], [7.297, 8.013, 8.938], [7.59, 2.855, 0.735], [5.119, 1.925, 2.39], [6.317, 7.897, 2.91], [8.456, 4.377, 8.0], [6.923, 10.55, 2.922], [4.74, 0.905, 5.243], [8.825, 7.533, 3.822], [0.374, 8.301, 5.795], [4.393, 6.93, 8.607], [10.304, 3.344, 6.18], [7.707, 7.88, 6.162], [10.072, 7.136, 1.112], [10.319, 8.588, 9.778], [10.467, 2.739, 0.951], [0.445, 5.997, 4.563], [5.215, 7.927, 0.247], [10.303, 0.797, 5.533], [7.457, 0.095, 5.342], [9.907, 0.063, 2.732], [1.514, 2.792, 8.764], [6.028, 4.971, 2.715], [9.933, 1.897, 8.245], [4.955, 2.528, 10.169], [0.802, 8.512, 3.097], [9.574, 0.439, 0.006], [2.286, 2.65, 5.859], [3.577, 6.816, 3.32], [2.93, 5.459, 5.447], [1.501, 10.462, 0.795], [10.01, 5.12, 9.844], [4.892, 9.375, 7.953], [1.796, 10.332, 6.233], [7.509, 5.67, 0.284], [9.328, 9.866, 7.682], [8.971, 4.95, 2.716], [2.423, 7.578, 0.612]], "Zr": [[10.409, 9.178, 1.311], [9.08, 4.207, 0.882], [5.692, 3.494, 1.32], [8.597, 0.987, 6.794], [3.828, 9.914, 6.214], [5.439, 0.905, 9.007], [2.041, 7.395, 4.69], [0.875, 6.705, 10.281], [0.968, 10.403, 4.094], [3.685, 8.555, 9.859], [7.344, 8.869, 4.344], [8.253, 0.853, 1.617], [9.474, 6.857, 5.726], [1.129, 1.464, 6.997], [5.903, 7.638, 7.161], [8.262, 9.713, 9.516]]}}, "run_times": ["melt and quench on the learned potential PET-MAD-S 1.6 (with VASP's single points, to correct its pressure), 6 runs (98 to 101 atoms): 3,524 to 5,427 s each on 4 vCPUs (Intel Xeon).", "r²SCAN+rVV10 relaxation in VASP, 6 runs (98 to 101 atoms): 372 to 812 s each on 16 vCPUs (AMD EPYC, Intel Xeon).", "r²SCAN response to a field in VASP, 4 runs (99 to 101 atoms): 881 to 2,094 s each on 16 vCPUs (AMD EPYC, Intel Xeon).", "r²SCAN+rVV10 force constants in VASP, 4 runs (99 to 101 atoms): 530 to 881 s each on 16 vCPUs (AMD EPYC).", "r²SCAN+rVV10 elastic constants in VASP, 5 runs (98 to 101 atoms): 784 to 1,961 s each on 16 vCPUs (AMD EPYC, Intel Xeon).", "HSE06 levels in VASP, 4 runs (99 to 101 atoms): 182 to 380 s each on 16 vCPUs (AMD EPYC, Intel Xeon).", "r²SCAN optical spectrum in VASP, 4 runs (99 to 101 atoms): 463 to 851 s each on 16 vCPUs (AMD EPYC, Intel Xeon).", "r²SCAN+rVV10 elastic constants in VASP, with no result: 1,221 s on 16 vCPUs (AMD EPYC)."]}